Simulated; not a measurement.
{"formula": "DyCuOSe", "space_group": "P4/nmm", "property": "relaxed structure and formation energy", "method": {"name": "r²SCAN", "program": "our DFT code", "known_error": "On compounds of trivalent lanthanides with 4f in the core in our tests, it missed measured volumes by 1.5% and five formation enthalpies by 0.1 eV per atom on average. Its competing phases and elements may have used any of our builds. Put on one zero, their energies agreed within 0.13 meV per atom in nine of ten, but about one magnetic run in fifty ended in another state."}, "notes": ["A learned potential took the relaxation's first steps, and DFT finished it. No distortion of lower symmetry was looked for, except any that an order of spins or orbitals brings, so the crystal may be unstable against one.", "The hull is built from a list of measured and predicted phases of these elements, in the same method. Most of those were relaxed by a learned potential and then loosely by DFT, which in a few left the potential's cell as it was.", "Our list of phases has no other structure of this formula, so none was compared.", "Dy is calculated as trivalent, with its 4f electrons held in the core, so their moment and levels are left out. Its PAW file is pslibrary's, regenerated with an added f projector that was set by agreement with VASP.", "Holding 4f in the core leaves false steps in formation energy from one lanthanide to the next. In our tests against measurement, and relative to La₂O₃, the sesquioxides in plain r²SCAN are bound too weakly by 0.4 eV for each Pr, 0.25 for Nd and 0.1 for Sm, and too strongly by up to 0.1 for Tb to Er and 0.2 for Tm. Gd's and Lu's, with 4f in the valence, are 0.15 and 0.2 too weak on that scale. The steps are smaller in alloys. The energy above the hull mostly cancels these steps. A frozen 4f shell overstates the lanthanides' contraction. In our r²SCAN tests against measured cells, insulators' volumes were typically 2% too large with Pr or Nd and 1 to 2% too small with Dy to Tm, against 0.5% too large with Y, La or Lu.", "r²SCAN puts Cu's and Ag's filled d levels too high, so such a compound's gap is typically 0.6 to 1.1 eV too narrow, and can close."], "values": {"formation_energy_eV_per_atom": -2.214, "energy_above_hull_meV_per_atom": 10, "band_gap_eV": 1.73, "gap_is_direct": true, "least_direct_gap_eV": 1.73, "density_g_per_cm3": 8.2, "volume_Å3_per_atom": 16.26, "magnetic_order_without_4f_moments": "none", "dimensions_of_bonding": 3, "is_polar": false, "nearest_neighbours_Å": {"Dy–O": 2.23, "Cu–Se": 2.5}, "neighbours": {"Dy": "4 O at 2.23 Å and 4 Se at 3.19 Å [1 more Se at 3.89 Å]", "Cu": "4 Se at 2.50 Å and 4 Cu at 2.73 Å [CuSe₄ tetrahedron, angles 101 to 114°]", "O": "4 Dy at 2.23 Å", "Se": "4 Cu at 2.50 Å and 4 Dy at 3.19 Å"}, "shortest_distances_of_other_pairs_Å": {"Dy–Dy": 3.53, "Dy–Cu": 3.77}, "lowest_mixture_of_other_formulas": [{"formula": "Dy2O2Se", "space_group": "P-3m1", "share_of_atoms": 0.625, "formation_energy_eV_per_atom": -3.463, "structure_is_from": "the Materials Project"}, {"formula": "Cu3Se2", "space_group": "P-42_1m", "share_of_atoms": 0.312, "formation_energy_eV_per_atom": -0.191, "structure_is_from": "the Materials Project"}, {"formula": "Cu", "share_of_atoms": 0.062}], "energy_above_that_mixture_meV_per_atom": 10}, "structure": {"origin_choice": 2, "cell": {"a": 3.861, "c": 8.726}, "sites": [["Dy", "2c", 0.25, 0.25, 0.3716], ["Cu", "2a", 0.75, 0.25, 0], ["O", "2b", 0.75, 0.25, 0.5], ["Se", "2c", 0.25, 0.25, 0.8177]], "relaxed_in": "r²SCAN", "before_relaxation": {"source": "a calculated one from the Materials Project", "space_group": "P4/nmm", "origin_choice": 2, "cell": {"a": 3.888, "c": 8.773}, "sites": [["Dy", "2c", 0.25, 0.25, 0.3715], ["Cu", "2a", 0.75, 0.25, 0], ["O", "2b", 0.75, 0.25, 0.5], ["Se", "2c", 0.25, 0.25, 0.8169]]}}, "notes_on_the_results": {"notes": ["Through its 4 O and 4 Se, Dy shares faces with 4 Dy, edges with 4 Dy and 4 Cu, and corners with 4 Dy and 8 Cu. Through its 4 Se, Cu shares edges with 4 Dy and 4 Cu, and corners with 8 Dy and 4 Cu (Cu–Se–Cu 101°).", "The formation energy is relative to hcp Dy (taken without spin, though weak 5d moments would lower that metal by about 20 meV per atom in r²SCAN with 4f frozen), fcc Cu, O₂ molecules and trigonal Se.", "The relaxed crystal is itself among the listed phases, one from the Materials Project, and the Materials Project or the COD lists a sample in its space group.", "No moments survive from a start with parallel spins.", "The band gap is direct, at Γ."]}, "run_times": {"relaxation_and_ground_state": ["Our DFT code, r²SCAN single point, 2 runs (8 atoms): 8 s (294 k-points) and 9 s (72 k-points, spin-polarised) on 4 vCPUs (AMD EPYC).", "Our DFT code, r²SCAN relaxation (8 atoms, 72 k-points, 6 steps): 11 s on 4 vCPUs (AMD EPYC).", "Our DFT code, r²SCAN single point with band energies, 2 runs (8 atoms, 72 k-points): 6 s (bands at 3 k-points) and 10 s (bands at 63 k-points) on 4 vCPUs (AMD EPYC).", "Together these used 2.9 vCPU-minutes."]}}